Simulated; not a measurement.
{"property": "formation energy and charge levels of a defect in a 2D semiconductor or insulator", "host": "monolayer InSe (GaSe type)", "formula": "InSe", "defect": "Ru on a site of Se", "symbol": "Ru_Se", "series": ["Atoms on a site of Se, in monolayer InSe, with what is put in changing", "Monolayers with Ru on the site of an anion, with the host changing"], "method": "Plane-wave PAW DFT in our DFT code, on a free-standing monolayer that repeats only in its plane, with no symmetry and no vibrations. r²SCAN+rVV10 made 104 rough relaxations in a cell of 36 sites at one k-point, from different sites, remade bonds, random moves and net spins, and from the lowest neutral shapes among 120 relaxations in a learned potential. The search had no starts from the learned potential PET-MAD. In 3,051 other cases its starts gave a neutral form over 0.1 eV (4% of a typical gap) below the other first starts' in 1.0%, and such a form of another defect in 2.4%. That test covered only neutral states. r²SCAN+rVV10 relaxed the lowest few at each charge in the main cell of 144 sites at Γ, and HSE06, which has no dispersion here, relaxed the lowest few of those, and each charge's shape at the next. r²SCAN+rVV10 also tried HSE06's lowest. rev-vdW-DF2 relaxed only r²SCAN+rVV10's lowest, or failing that HSE06's. Each of these three functionals has its own lattice, which is held. Forces were brought under 0.025 eV/Å. The charges from −2 to +2 were tried. The screened hybrid is a single point on HSE06's structure. It is r²SCAN with a share of exact exchange that follows the sheet's calculated screening, from 14% at short range to 100% at long range. Spin–orbit coupling is only in the values that name it, which are single points with any moment along the normal. Each listed charge's lowest state in the main cell was tested by our DFT code's search for lower electronic states. A charged cell is corrected to a lone defect by our own form of the dielectric-slab correction (after Komsa and others, Phys. Rev. X 4, 031044), with r²SCAN+rVV10's static polarisabilities and the far atoms' potentials.", "lab_check_and_known_error": "This kind missed its lab check for levels, sites and ionisation energies, and passed it for the type of doping. The levels were measured by tunnelling in Mo and W dichalcogenides on substrates, while these sheets are free, and are themselves uncertain by 0.1 to 0.35 eV. With spin–orbit shifts added, HSE06's one-electron levels missed 21 measured depths by 0.30 eV on average (14% of the gap, against a mark of 10%), mostly by being shallower, and ordered 87% of clearly different pairs rightly. Its charge transition levels missed 12 by 0.29 eV (15%), the screened hybrid's by 0.27 (14%), and both ordered only 55% rightly. HSE06 had the measured type of doping in 24 of 26 cases, and the site, shape or spin in 10 of 14, some of them measured on thicker crystals, and two hosts' ionisation energies missed by 3% on average. Before doubtful measurements were set aside those were 25 of 29, 10 of 15 and, for three hosts, 6%. No formation energy was checked against a measurement. In r²SCAN+rVV10, and mostly in Mo and W dichalcogenides, a cell about twice as large moved formation energies and levels by 0.02 eV on average (under 1% of the mean energy or gap), though a shallow carrier's can move by 0.2. In that functional VASP repeated 49 formation energies to 0.02 eV on average (0.7% of their mean size), and 99 levels to under 0.01 eV (0.3% of the gap). In 59 cases from across this kind, a search with three times the starts found an HSE06 state that was over 0.1 eV lower (4% of a typical gap) at 10 of 195 charges, by up to 0.85 eV, though at none in a Mo or W dichalcogenide.", "definitions": "A defect counts as named while its guests stay near their sites and no other atom leaves its own by most of a bond. Other defects of the same atoms, such as swaps, weren't searched in full. Charge transition levels are thermodynamic, between the lowest shapes and spins found at each charge, and include the weakly screened energy of charging a sheet in vacuum. Of the band gaps, only the screened hybrid's and G₀W₀'s have that energy too, so a level just beyond another method's edge (a negative depth) can be inside a free sheet's gap. The screened hybrid's depths can be a few tenths of an eV too large, as its gap is mostly wider than G₀W₀'s and lacks spin–orbit coupling. A substrate or a dielectric would narrow the gap, and make donors and acceptors shallower. A carrier spreads over the cell if its mean weight on the outer half of the atoms is over 60% of that on all. A charge that is only such a carrier isn't counted, and a method that doesn't hold a charge has no value for its levels. A defect that is positive at mid-gap acts as a donor, and one that is negative as an acceptor, while a neutral one may still be a deep trap. There two charges are given where a level lies within 0.1 eV, and a neutral defect's spread carrier counts as given up. The screening length is 2π times the in-plane polarisability. One-electron levels are Kohn–Sham eigenvalues above that method's valence band, aligned by the far atoms with no charge correction. They're among the ten bands on either side of the last filled one, less those that spread over the cell. Without spin or spin–orbit coupling each holds two electrons. HSE06's solid reservoirs have r²SCAN+rVV10's cells, which are scaled to its own minimum unless they hold layers, chains or molecules. In a limit that is rich in one of the host's elements, the monolayer sets the other's, and no further compound is considered. A method in which the monolayer is unstable against its elements has no such limits. Heights count from the bent sheet, and nearest atoms are in Å from the defect's middle, with z along the normal. Moments are Hirshfeld's. A small v is a vacancy.", "notes": ["HSE06 suits metals poorly, so its formation energies that rest on metallic Ru are less sure, though the levels don't rest on that. In HSE06, r²SCAN+rVV10 and rev-vdW-DF2 that metal has a cohesion of about 5.3, 6.7 and 7.2 eV an atom.", "In HSE06 the level to the charge -2 lies well inside the conduction band, and isn't listed.", "In the screened hybrid the charge +2 isn't listed as stable, since it's the lowest only at Fermi levels where the perfect sheet itself traps carriers, or within 0.05 eV of those."], "host_values": {"lattice_constants_Å": {"HSE06": [4.039], "r²SCAN+rVV10": [4.007], "rev-vdW-DF2": [4.049]}, "bonds_in_HSE06_Å": {"In–Se": [2.65], "In–In": [2.8]}, "band_gap_eV": {"HSE06": 2.27, "screened hybrid": 3.18, "r²SCAN+rVV10": 2.07, "rev-vdW-DF2": 1.46, "r²SCAN+rVV10 with spin–orbit coupling": 2.05, "G₀W₀ from r²SCAN, on HSE06's structure": 3.02}, "valence_band_from_the_vacuum_eV": {"HSE06": -6.43, "screened hybrid": -6.95, "r²SCAN+rVV10": -6.27, "rev-vdW-DF2": -6.16, "r²SCAN+rVV10 with spin–orbit coupling": -6.24}, "static_screening_length_in_r²SCAN+rVV10_Å": 40.1, "carriers_trapped_by_the_perfect_sheet": {"about": "In the same cells and methods, the sheet with no defect was searched for a pair of holes or of electrons that traps itself, from joined atoms and broken bonds, and in HSE06 for a single carrier, from a few distortions. A positive depth means that they are lower trapped than in the band, and a negative one that the state is metastable. No barrier to trapping was calculated, and none of this was checked against a measurement.", "states": [{"carriers": "a hole", "structure_in_HSE06": "No bond is made or broken. The largest moment is 0.09 μB, on Se.", "transition": "(+1/0)", "above_the_valence_band_eV": {"HSE06": -0.24, "screened hybrid": 0.2}}, {"carriers": "two holes", "structure_in_HSE06": "One In lies 1.09 Å outwards from a site of In, with 3 Se at 2.52 Å. One In lies 1.09 Å outwards from a site of In, with 3 Se at 2.52 Å. Those two sites are 2.80 Å apart, one above the other.", "transition": "(+2/0)", "above_the_valence_band_eV": {"HSE06": -0.41, "screened hybrid": -0.05, "r²SCAN+rVV10": -0.74}}]}, "formation_energy_eV_per_formula_unit": {"HSE06": -1.29, "r²SCAN+rVV10": -1.2, "rev-vdW-DF2": -0.89}}, "formation_energy_when_neutral_eV": {"from hcp Ru and solid Se (P3_121)": {"HSE06": 4.51, "r²SCAN+rVV10": 5.05, "rev-vdW-DF2": 5.07}, "on the two limits": "They are lower bounds, since a guest's own compounds with the host's elements may form first, which can raise them by several eV.", "In-rich, with Ru from hcp Ru": {"HSE06": 3.22, "r²SCAN+rVV10": 3.85, "rev-vdW-DF2": 4.19}, "Se-rich, with Ru from hcp Ru": {"HSE06": 4.51, "r²SCAN+rVV10": 5.05, "rev-vdW-DF2": 5.07}}, "charge_with_the_Fermi_level_at_mid_gap": {"HSE06": "0", "screened hybrid": "0", "r²SCAN+rVV10": "0", "rev-vdW-DF2": "0"}, "charges_stable_within_the_gap": {"HSE06": [1, 0, -1], "screened hybrid": [1, 0, -1]}, "charge_transition_levels": [{"transition": "(+2/+1)", "from_the_vacuum_eV": {"HSE06": -6.66, "screened hybrid": -6.84, "r²SCAN+rVV10": -6.87, "rev-vdW-DF2": -6.75, "r²SCAN+rVV10 with spin–orbit coupling": -6.86}, "above_the_valence_band_eV": {"HSE06": -0.23, "screened hybrid": 0.11, "r²SCAN+rVV10": -0.6, "rev-vdW-DF2": -0.59, "r²SCAN+rVV10 with spin–orbit coupling": -0.62}, "below_the_conduction_band_eV": {"HSE06": 2.49, "screened hybrid": 3.07, "r²SCAN+rVV10": 2.67, "rev-vdW-DF2": 2.05, "r²SCAN+rVV10 with spin–orbit coupling": 2.67}, "notes_on_the_results": {"caution": ["In HSE06 and the screened hybrid the perfect sheet's own level for trapped holes is deeper than this one or within 0.2 eV of it, so in this step the defect holds them little better, if at all."]}}, {"transition": "(+1/0)", "from_the_vacuum_eV": {"HSE06": -6.1, "screened hybrid": -6.2, "r²SCAN+rVV10": -6.17, "rev-vdW-DF2": -6.17, "r²SCAN+rVV10 with spin–orbit coupling": -6.16}, "above_the_valence_band_eV": {"HSE06": 0.33, "screened hybrid": 0.75, "r²SCAN+rVV10": 0.1, "rev-vdW-DF2": -0.01, "r²SCAN+rVV10 with spin–orbit coupling": 0.08}, "below_the_conduction_band_eV": {"HSE06": 1.93, "screened hybrid": 2.43, "r²SCAN+rVV10": 1.97, "rev-vdW-DF2": 1.47, "r²SCAN+rVV10 with spin–orbit coupling": 1.97}}, {"transition": "(0/-1)", "from_the_vacuum_eV": {"HSE06": -4.52, "screened hybrid": -4.58, "r²SCAN+rVV10": -4.5, "rev-vdW-DF2": -4.77, "r²SCAN+rVV10 with spin–orbit coupling": -4.51}, "above_the_valence_band_eV": {"HSE06": 1.91, "screened hybrid": 2.37, "r²SCAN+rVV10": 1.77, "rev-vdW-DF2": 1.39, "r²SCAN+rVV10 with spin–orbit coupling": 1.73}, "below_the_conduction_band_eV": {"HSE06": 0.35, "screened hybrid": 0.81, "r²SCAN+rVV10": 0.3, "rev-vdW-DF2": 0.08, "r²SCAN+rVV10 with spin–orbit coupling": 0.31}}], "agreement_of_the_methods": "HSE06, r²SCAN+rVV10 and rev-vdW-DF2 agree on the sign of the formation energy from the elements, and span 0.56 eV, or 11% of the largest. HSE06, screened hybrid, r²SCAN+rVV10 and rev-vdW-DF2 agree on its charge at mid-gap. From the vacuum, the 4 functionals' (+2/+1) levels span 0.21 eV, or 9% of HSE06's gap. From the vacuum, the 4 functionals' (+1/0) levels span 0.10 eV, or 4% of HSE06's gap. From the vacuum, the 4 functionals' (0/-1) levels span 0.27 eV, or 12% of HSE06's gap.", "states": [{"charge": 2, "method": "HSE06", "net_spin_μB": 2, "structure": "One In lies 2.59 Å from the sheet's middle plane, in a hollow, with 2 Se at 2.67 Å and 1 Ru at 2.78 Å. One Ru lies 0.33 Å outwards and 1.31 Å sideways from a site of Se, with 3 In at 2.68 (×2) and 2.78 Å and 2 Se at 2.71 Å. A site of In is empty, and around it Se–Se is 3.88 Å, against 4.04 Å in the perfect sheet. Those two sites are 2.64 Å apart. The sheet bends by 0.2 Å across the cell.", "largest_moments_μB": ["Ru 1.91", "Se 0.06", "Se 0.06"], "Bader_charges_e": ["In +0.75", "Ru -0.00"], "one_electron_levels_in_the_gap_eV": {"HSE06": ["1.90: up, empty, 60% on In, 28% on Se, 11% on Ru", "2.06: up, empty, 49% on Se, 46% on In, 6% on Ru", "2.23: up, empty, 54% on In, 33% on Se, 13% on Ru", "1.78: down, empty, 41% on In, 38% on Ru, 21% on Se", "2.08: down, empty, 50% on Se, 42% on In, 9% on Ru", "2.19: down, empty, 56% on Ru, 24% on In, 20% on Se"], "r²SCAN+rVV10 with spin–orbit coupling": ["1.08: empty", "1.47 (×2): empty", "1.57: empty", "1.73: empty", "1.88: empty", "1.92: empty", "1.98 (×2): empty"]}, "charge_correction_eV": 2.78, "nearest_atoms": ["In 0.00 -0.83 2.37", "Ru 0.00 1.92 2.79", "Se -1.94 -2.65 2.48", "Se 1.94 -2.65 2.49", "In -2.07 1.66 1.11", "In 2.07 1.66 1.12", "Se -1.85 3.90 2.61", "Se 1.85 3.90 2.61", "In 0.00 5.28 1.30", "In 1.96 -5.12 1.40", "In -1.96 -5.13 1.39", "In 0.00 -1.75 -2.63", "Se -4.04 0.66 2.54", "Se 4.05 0.66 2.54", "In 4.09 -1.66 1.32", "In -4.09 -1.66 1.32"], "next_states_found": [{"higher_by_eV": {"HSE06": 0.39}, "net_spin_μB": 4, "structure": "One Ru lies 0.12 Å outwards and 1.26 Å sideways from a site of Se, with 2 Se at 2.69 Å and 3 In at 2.79 (×2) and 3.01 Å. The sheet bends by 0.2 Å across the cell."}, {"higher_by_eV": {"HSE06": 0.42}, "net_spin_μB": 2, "structure": "One Ru lies 0.19 Å outwards and 1.30 Å sideways from a site of Se, with 2 Se at 2.66 Å and 3 In at 2.80 (×2) and 3.07 Å. Around a taken site of Se, In–In has closed from 4.04 to 3.50 Å (×2). The sheet bends by 0.2 Å across the cell."}]}, {"charge": 1, "method": "HSE06", "net_spin_μB": 3, "structure": "One Ru lies 0.19 Å outwards and 1.23 Å sideways from a site of Se, with 2 Se at 2.73 Å and 3 In at 2.76 (×2) and 3.10 Å. Around a taken site of Se, In–In has closed from 4.04 to 3.45 Å and In–In has closed from 4.04 to 3.46 Å. The sheet bends by 0.2 Å across the cell.", "largest_moments_μB": ["Ru 2.67", "Se 0.08", "Se 0.08"], "Bader_charges_e": ["Ru +0.16"], "one_electron_levels_in_the_gap_eV": {"HSE06": ["0.14: up, filled, 58% on Se, 37% on In, 5% on Ru", "2.11: up, empty, 57% on In, 32% on Se, 10% on Ru", "0.14: down, filled, 57% on Se, 38% on In, 5% on Ru", "1.41: down, empty, 76% on Ru, 12% on In, 11% on Se", "1.61: down, empty, 59% on Ru, 23% on In, 19% on Se", "1.81: down, empty, 75% on Ru, 14% on Se, 10% on In"], "r²SCAN+rVV10 with spin–orbit coupling": ["0.12 (×2): filled", "0.56: empty", "0.97: empty", "1.04: empty", "1.80: empty", "1.98 (×2): empty"]}, "charge_correction_eV": 0.69, "nearest_atoms": ["Ru 0.00 0.61 2.63", "In 0.00 -2.27 1.48", "Se 1.86 2.60 2.50", "Se -1.86 2.60 2.50", "In 2.17 0.37 0.94", "In -2.17 0.37 0.94", "In 0.00 4.02 1.23", "Se 1.93 -3.88 2.54", "Se -1.93 -3.88 2.55", "Se 4.01 -0.59 2.51", "Se -4.01 -0.59 2.51"], "next_states_found": [{"higher_by_eV": {"HSE06": 0.17}, "net_spin_μB": 1, "structure": "One Ru lies 0.14 Å outwards and 1.22 Å sideways from a site of Se, with 3 In at 2.67 (×2) and 2.89 Å and 2 Se at 2.75 Å. Around a taken site of Se, In–In has closed from 4.04 to 3.40 Å (×2). The sheet bends by 0.2 Å across the cell. Its moments are opposed (a broken-symmetry state), so this isn't a true gap between multiplets."}, {"higher_by_eV": {"HSE06": 0.41}, "net_spin_μB": 1, "structure": "One In lies 0.19 Å outwards and 1.35 Å sideways from a site of Se, with 1 Ru at 2.64 Å and 2 Se at 2.74 Å. From it, that site's other neighbours are 2 In at 3.43 Å. One Ru lies 0.30 Å outwards and 1.28 Å sideways from a site of Se, with 3 In at 2.59 (×2) and 2.64 Å and 2 Se at 2.77 Å. A site of In is empty, and around it Se–Se is 3.89 Å, against 4.04 Å in the perfect sheet. Those two sites are 2.64 Å apart. The sheet bends by 0.2 Å across the cell."}]}, {"charge": 0, "method": "HSE06", "net_spin_μB": 2, "structure": "One Ru lies 0.17 Å outwards and 1.12 Å sideways from a site of Se, with 3 In at 2.64 (×2) and 2.93 Å and 2 Se at 2.83 Å. Around a taken site of Se, In–In has closed from 4.04 to 3.35 Å (×2). The sheet bends by 0.2 Å across the cell.", "largest_moments_μB": ["Ru 1.97"], "Bader_charges_e": ["Ru -0.07"], "one_electron_levels_in_the_gap_eV": {"HSE06": ["0.27: up, filled, 51% on Se, 41% on In, 8% on Ru", "0.08: down, filled, 43% on Se, 30% on Ru, 27% on In", "0.29: down, filled, 48% on Se, 41% on In, 10% on Ru"], "r²SCAN+rVV10 with spin–orbit coupling": ["0.25 (×2): filled", "0.38: filled", "1.78: empty", "1.93: empty"]}, "nearest_atoms": ["Ru 0.00 0.00 2.66", "In 0.00 -2.71 1.55", "In -2.07 -0.14 1.02", "In 2.07 -0.14 1.02", "Se 1.86 2.12 2.56", "Se -1.87 2.12 2.56", "In 0.00 3.48 1.27", "Se 1.94 -4.39 2.56", "Se -1.94 -4.39 2.56", "Se 4.04 -1.09 2.52", "Se -4.04 -1.09 2.52"], "next_states_found": [{"higher_by_eV": {"HSE06": 0.14}, "net_spin_μB": 2, "structure": "One Ru lies 0.41 Å outwards from a site of Se, with 3 In at 2.69 and 2.72 (×2) Å."}]}, {"charge": -1, "method": "HSE06", "net_spin_μB": 1, "structure": "One Ru lies 0.40 Å outwards and 0.10 Å sideways from a site of Se, with 3 In at 2.60 Å. Around a taken site of Se, In–In has closed from 4.04 to 3.45 Å (×2).", "largest_moments_μB": ["Ru 1.24"], "Bader_charges_e": ["Ru -0.34"], "one_electron_levels_in_the_gap_eV": {"HSE06": ["0.01: up, filled, 46% on Ru, 34% on Se, 19% on In", "0.07: up, filled, 59% on Ru, 26% on Se, 15% on In", "0.11 (×2): up, filled, 59% on Se, 33% on In, 8% on Ru", "0.34: up, filled, 48% on Se, 40% on In, 12% on Ru", "0.05 (×2): down, filled, 61% on Se, 32% on In, 8% on Ru", "0.18 (×2): down, filled, 38% on Ru, 32% on Se, 30% on In", "0.32: down, filled, 45% on Se, 40% on In, 15% on Ru", "0.59: down, filled, 71% on Ru, 16% on Se, 13% on In", "0.63: down, filled, 64% on Ru, 20% on In, 16% on Se"], "r²SCAN+rVV10 with spin–orbit coupling": ["0.07 (×3): filled", "0.11: filled", "0.19: filled", "0.27 (×2): filled", "0.31: filled", "0.47: filled", "0.54: filled", "0.92: filled", "1.00: filled", "1.96: empty"]}, "charge_correction_eV": 0.65, "nearest_atoms": ["Ru 0.00 0.00 3.06", "In -1.77 1.02 1.44", "In -0.17 -2.04 1.46", "In 1.68 1.17 1.46", "Se 3.90 0.06 2.63", "Se 1.90 -3.42 2.63", "Se -4.05 0.05 2.63", "Se -2.07 3.49 2.63", "Se 1.94 3.58 2.66", "Se -2.12 -3.47 2.67"]}], "lowest_neutral_shapes_of_the_search": [{"method": "r²SCAN+rVV10, roughly, in the small cell", "above_the_lowest_eV": 0.0, "net_spin_μB": 2, "structure": "One Ru lies 0.21 Å outwards and 1.10 Å sideways from a site of Se, with 3 In at 2.62, 2.65 and 2.92 Å and 2 Se at 2.70 and 3.09 Å. Around a taken site of Se, In–In has closed from 4.01 to 3.30 Å and In–In has closed from 4.01 to 3.42 Å."}, {"method": "r²SCAN+rVV10, roughly, in the small cell", "above_the_lowest_eV": 0.12, "net_spin_μB": 2, "structure": "One Ru lies 0.27 Å outwards and 0.86 Å sideways from a site of Se, with 3 In at 2.62, 2.65 and 2.82 Å and 1 Se at 2.92 Å. Around a taken site of Se, In–In has closed from 4.01 to 3.35 Å and In–In has closed from 4.01 to 3.41 Å."}, {"method": "r²SCAN+rVV10, roughly, in the small cell", "above_the_lowest_eV": 0.13, "net_spin_μB": 2, "structure": "One Ru lies 0.38 Å outwards and 0.23 Å sideways from a site of Se, with 3 In at 2.67 (×2) and 2.73 Å."}, {"method": "r²SCAN+rVV10, roughly, in the small cell", "above_the_lowest_eV": 0.79, "net_spin_μB": 0, "structure": "One Se lies 0.11 Å outwards and 1.08 Å sideways from a site of Se, with 1 Ru at 2.44 Å and 2 In at 2.63 and 2.68 Å. From it, that site's other neighbours are 1 In at 4.05 Å. One Ru lies 0.34 Å outwards and 0.51 Å sideways from a site of Se, with 1 Se at 2.44 Å and 3 In at 2.59, 2.64 and 2.69 Å. Around a taken site of Se, In–In has closed from 4.01 to 3.42 Å. Those two sites are 4.01 Å apart, in one plane of atoms. Of the host's atoms, these have drawn together: In–In from 4.01 to 3.17 Å."}], "run_times": ["r²SCAN+rVV10 single point in our DFT code (36 atoms): 12 s on 4 vCPUs (AMD EPYC).", "r²SCAN+rVV10 rough relaxations of the search, up to eight in turn, in our DFT code, 24 runs (36 atoms): 76 to 1,710 s each on 4 vCPUs (AMD EPYC 9755).", "relaxations with a learned potential, and not DFT (36 atoms): 7 s on one shared H100.", "r²SCAN+rVV10 single point in our DFT code, 7 runs (144 atoms): 79 to 740 s each on 16 vCPUs (AMD EPYC, AMD EPYC 9755).", "r²SCAN+rVV10 relaxation in our DFT code, 14 runs (144 atoms): 330 to 1,207 s each on 16 vCPUs (AMD EPYC 9755).", "HSE06 single point in our DFT code (144 atoms): 15 s on one H200.", "HSE06 relaxation in our DFT code, 23 runs (144 atoms): 21 to 115 s each on one H100.", "r²SCAN+rVV10 relaxation in our DFT code, in which at least one calculation stopped for want of memory, 3 runs (144 atoms): 672 to 1,438 s each on 16 vCPUs (AMD EPYC 9755).", "r²SCAN+rVV10 relaxation in our DFT code, 3 runs (144 atoms): 21 to 31 s each on one H100.", "HSE06 search for a lower electronic state in our DFT code, 5 runs (144 atoms): 66 to 109 s each on one H100.", "r²SCAN+rVV10 search for a lower electronic state in our DFT code, 5 runs (144 atoms): 976 to 1,963 s each on 16 vCPUs (AMD EPYC 9755).", "screened hybrid single point in our DFT code (144 atoms): 53 s on one H200.", "screened hybrid single point with a search for a lower electronic state in our DFT code, 5 runs (144 atoms): 106 to 308 s each on one H100.", "rev-vdW-DF2 single point in our DFT code (144 atoms): 48 s on 16 vCPUs (AMD EPYC).", "rev-vdW-DF2 relaxation with a search for a lower electronic state in our DFT code, 5 runs (144 atoms): 285 to 1,051 s each on 16 vCPUs (AMD EPYC 9755).", "r²SCAN+rVV10 spin–orbit single point in our DFT code (144 atoms): 18 s on one H200.", "r²SCAN+rVV10 spin–orbit single point with a search for a lower electronic state in our DFT code, 5 runs (144 atoms): 30 to 98 s each on one H100.", "r²SCAN+rVV10 search for a lower electronic state in our DFT code, in which at least one calculation stopped for want of memory, 2 runs (144 atoms): 591 to 646 s each on 16 vCPUs (AMD EPYC 9755).", "r²SCAN+rVV10 search for a lower electronic state in our DFT code, 2 runs (144 atoms): 25 to 27 s each on one H100."]}